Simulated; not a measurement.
{"step": "Mo(N(CH3)2)2(NH2)* → Mo(N(CH3)2)(NH2)* + N(CH3)2*", "face": "β-Mo₂N(001)", "about": "Part of a network of reactions for the thermal atomic layer deposition of Mo2N on itself. The slab was cut from the crystal at rev-vdW-DF2's lattice (a = 4.244, c = 7.987 Å), and is 10.3 Å thick, with its lowest 67% of atoms held and Mo and N outermost. In rev-vdW-DF2 it had the lowest surface energy of 12 endings with the film's own formula, of 8 low-index faces that aren't polar, each in its smallest cell. In rev-vdW-DF2's tests of this slab with Cl, CO and an adatom, a finer k-mesh than the energies' moved an energy of adsorption by up to 0.03 eV (1.3%), a wider cell (where the site was the same) by 0.01 eV (0.4%), and more held layers by 0.01 eV (0.6%), where the percentages are of those energies' mean size. In rev-vdW-DF2 3.5% of the bulk crystal's phonon modes are imaginary, down to 125i cm⁻¹, so it may distort, though this slab didn't. By that functional's static energies this ending would take up more N wherever the film is stable, so a lone fragment here binds to a face that would probably be partly covered. Vibrations are taken on a rigid slab, so by the reduced mass the stretch of a bond to one of its N, other than H's, can be a quarter or more too low. The film is taken to be this form of the crystal, though it may grow in another, or be amorphous.", "method": "Plane-wave PAW DFT in our DFT code. rev-vdW-DF2 made the structures and vibrations, from starts that learned potentials proposed, and r²SCAN+rVV10, optB88-vdW and RPBE are single points on those structures. optB88-vdW is close kin to rev-vdW-DF2, so their agreement shows little, and RPBE has no dispersion, so it binds large fragments too weakly. A star marks what is adsorbed. Each fragment is alone in its cell on a clean face, where a film that grows is crowded and rough. Energies are electronic, with no zero-point energy unless they say so. The slab is Mo72N36, with its lowest 72 atoms held, in a cell of 1.08 nm² by 27.5 Å, with a dipole correction. Its k-mesh is 2×2 shifted for structures and 3×3 shifted for energies, which are extrapolated from a Gaussian smearing of 0.2 eV. Each energy had a search for lower electronic states. rev-vdW-DF2's also tested for a magnet, and the other methods have spin only where it found one. Wavenumbers are with the slab held still, so by the reduced mass the stretch of a bond to one of its atoms is too low, by up to about half where that atom is much the lighter. Reactants and products are each at their lowest found, and apart, from runs that aren't among those timed here. Atoms count as bonded within 1.22 times the sum of their covalent radii plus 0.1 Å, and hollows of different stacking aren't told apart.", "search": "The learned potential PET-MAD began 18 scans and 40 guesses with the bonds half made, and refined the lowest, which it also tried at 24 other places. Another learned potential climbed from 32 copies of the lowest tops. DFT tried 3 of the lowest paths, and a lower one may exist. Moves between sites and conformers are taken to be faster than the step. One calculator jumped between all these structures, which is the likely cause of any warning on its trajectory's energy.", "known_errors": ["Against 15 barriers of small molecules on Ru, Rh, Ir and NiAl, derived from measurements (three are those of functionals that match molecular beams, one of them RPBE), the mean absolute error was 0.41 eV (46% of the mean size) in rev-vdW-DF2, 0.50 (55%) in r²SCAN+rVV10, 0.35 (39%) in optB88-vdW and 0.16 (18%) in RPBE. On average rev-vdW-DF2 put the 7 from the gas 0.56 eV (77%) too low, the 5 splittings on the surface 0.29 eV (31%) too low and the 3 recombinations 0.28 eV (22%) too high. In rev-vdW-DF2, 29 differences between them of over 0.2 eV (0.87 on average) were 58% off, and 86% had the right sign. So rev-vdW-DF2 missed our pass mark (0.2 eV and 25%, with differences under 50% off and 85% right in sign). RPBE met it. Trends between faces are barely tested. No measured case had a halogen, a precursor or a large ligand, or was on Mo or a silicide.", "In all 26 whole reactions that were checked against tabulated enthalpies (of metal halides, carbonyls and RuO₄), all four methods put the way from the gaseous precursor to the film too far uphill, by a mean 1.6 to 1.9 eV a molecule (47% to 57% of the mean size). Their spread doesn't show this error, and how it's shared among the steps is unknown.", "A random 162 steps were searched again on PET-MAD alone, about three times as hard and from another seed. In rev-vdW-DF2 its top was over 0.1 eV lower (about 14% of a typical barrier) in 24, and that much higher in 11. Only 10 of the lower ones were converged saddles that lead to the products, and those were at most 0.5 eV lower.", "As a test of the program alone, VASP made r²SCAN+rVV10 single points on the same structures for 1099 steps of smaller fragments without spin. Its barriers differed from our DFT code's by a mean 0.004 eV (0.6% of their mean size), and by at most 0.03."], "outcome": "The top is a saddle that was converged on DFT's forces, with a negative curvature along its mode. DFT relaxations from its two sides gave the structures before and after it. Those could stop at 0.05 eV/Å, so either may be a shelf and no true minimum.", "top_above_the_reactants_eV": {"rev-vdW-DF2": 0.53, "r²SCAN+rVV10": 0.41, "optB88-vdW": 0.61, "RPBE": 1.22, "range": "0.81 eV, 117% of their mean size (0.20 eV without RPBE)"}, "reaction_energy_eV": {"rev-vdW-DF2": -0.11, "r²SCAN+rVV10": -0.16, "optB88-vdW": -0.1, "RPBE": 0.24, "range": "0.40 eV, 262% of their mean size (0.06 eV without RPBE)", "signs": "differ, but only by RPBE's"}, "rates": {"about": "By transition-state theory, at kT/h over the highest in free energy of the top and the two sides, with no tunnelling, diffusion or count of equivalent paths. Where two fragments meet, a constant is per site, and is to be multiplied by both coverages. The adsorbate's atoms vibrate harmonically on a rigid slab, with imaginary modes and those under 50 cm⁻¹ raised to that, which understates the entropy of what is loosely bound.", "°C": [200, 300, 400], "forward": {"rev-vdW-DF2_zero_point_change_to_the_top_eV": -0.04, "rev-vdW-DF2_prefactor_over_the_top_at_300_°C_per_s": "1.8e+11", "log10_rate_constant_per_s": {"rev-vdW-DF2": [6.0, 6.9, 7.5], "r²SCAN+rVV10": [7.3, 7.9, 8.4], "optB88-vdW": [5.2, 6.2, 6.9], "RPBE": [-1.3, 0.9, 2.4], "range": [8.6, 7.0, 6.0], "range_without_RPBE": [2.1, 1.7, 1.5]}}, "backward": {"rev-vdW-DF2_zero_point_change_to_the_top_eV": -0.04, "rev-vdW-DF2_prefactor_over_the_top_at_300_°C_per_s": "1.3e+12", "log10_rate_constant_per_s": {"rev-vdW-DF2": [5.6, 6.8, 7.6], "r²SCAN+rVV10": [6.4, 7.4, 8.1], "optB88-vdW": [4.9, 6.1, 7.0], "RPBE": [2.2, 3.9, 5.1], "range": [4.2, 3.5, 3.0], "range_without_RPBE": [1.5, 1.3, 1.1]}}}, "in_rev-vdW-DF2": {"apart": {"Mo(N(CH3)2)2(NH2)*": "Mo to 4 Mo; N to 1 Mo (×2)", "Mo(N(CH3)2)(NH2)*": "Mo to 4 Mo; N to 1 Mo (×2)", "N(CH3)2*": "N to 2 Mo"}, "along_the_path": {"before": {"eV_against_the_top_on_the_structures_mesh": -0.18, "parting_Mo1–N6_Å": 2.21, "bonded": "Mo to 4 Mo; N to 1 Mo (×3)"}, "top": {"eV_against_the_top_on_the_structures_mesh": 0.0, "parting_Mo1–N6_Å": 2.74, "bonded": "Mo to 4 Mo; N to 1 Mo (×3)"}, "after": {"eV_against_the_top_on_the_structures_mesh": -0.02, "parting_Mo1–N6_Å": 3.08, "bonded": "Mo to 4 Mo; N to 1 Mo (×3)"}}, "at_the_top": {"bonds_to_the_slab_Å": {"Mo1–Mo(s)": [2.54, 2.63, 2.75, 2.85], "N6–Mo(s)": [2.17], "N15–Mo(s)": [2.24], "N20–Mo(s)": [2.17]}, "own_bonds_Å": {"C2–N6": 1.46, "N6–C7": 1.44, "C7–H9": 1.15, "Mo1–N15": 2.12, "C11–N15": 1.48, "N15–C16": 1.47, "Mo1–N20": 2.08}, "bader_charge_e": -0.79, "bader_charges_e": {"Mo1": 0.76, "C2": 0.31, "N6": -1.07, "C7": 0.36, "C11": 0.29, "N15": -1.09, "C16": 0.3, "N20": -1.19}, "work_function_eV": {"clean": 4.15, "with_it": 3.26}, "d_band_centre_of_the_bonded_atoms_when_clean_eV": -0.3, "largest_move_of_a_slab_atom_Å": 0.22, "wavenumbers_cm-1": "40i 88 100 109 132 150 163 177 190 227 241 263 271 286 289 297 307 355 375 400 430 500 520 522 594 655 697 899 905 997 1002 1031 1057 1066 1092 1109 1111 1169 1188 1332 1352 1364 1387 1395 1397 1413 1419 1421 1431 1436 1455 1482 2397 2715 2808 2839 2865 2877 2884 2901 2906 3039 3053 3110 3318 3395", "structure_Å": "Mo1 0.00 0.00 1.50; C2 -3.23 2.01 2.34; H3 -3.72 2.97 2.02; H4 -3.81 1.17 1.91; H5 -3.35 1.94 3.44; N6 -1.83 2.00 1.94; C7 -1.26 3.23 2.42; H8 -0.17 3.28 2.32; H9 -1.67 4.14 1.85; H10 -1.54 3.43 3.48; C11 -0.75 -2.69 2.64; H12 0.25 -2.88 2.26; H13 -1.37 -3.61 2.51; H14 -0.69 -2.49 3.73; N15 -1.38 -1.54 1.96; C16 -2.64 -1.30 2.68; H17 -3.26 -2.22 2.68; H18 -2.45 -1.01 3.73; H19 -3.22 -0.50 2.20; N20 1.51 1.39 1.85; H21 1.34 2.26 2.36; H22 2.42 1.01 2.16; Mo(s) -1.48 -1.49 -0.27; Mo(s) 1.54 1.57 -0.31; Mo(s) -1.43 1.49 -0.14; Mo(s) 1.42 -1.31 -0.14"}}, "run_times": ["a search for a fragment's poses with the learned potential PET-MAD (130 atoms): 820 s on 16 vCPUs (AMD EPYC).", "a search for a step's saddles with the learned potential PET-MAD (130 atoms): 2,479 s on 16 vCPUs (AMD EPYC).", "rev-vdW-DF2 search for a saddle and its ends in our DFT code, with the learned potential PET-MAD choosing the steps, 2 runs (130 atoms): 1,536 to 2,463 s each on 16 vCPUs (AMD EPYC, Intel Xeon).", "rev-vdW-DF2 relaxation of a slab in our DFT code (108 atoms): 56 s on 16 vCPUs (AMD EPYC).", "rev-vdW-DF2 single point on a slab in our DFT code, with a search for lower electronic states, 3 runs (108 to 130 atoms): 31 to 1,487 s each on 16 vCPUs (AMD EPYC, Intel Xeon).", "r²SCAN+rVV10 single point on a slab in our DFT code, with a search for lower electronic states, 2 runs (108 to 130 atoms): 227 to 403 s each on 16 vCPUs (AMD EPYC).", "optB88-vdW single point on a slab in our DFT code, with a search for lower electronic states, 2 runs (108 to 130 atoms): 95 to 161 s each on 16 vCPUs (AMD EPYC, Intel Xeon).", "RPBE single point on a slab in our DFT code, with a search for lower electronic states, 2 runs (108 to 130 atoms): 82 to 122 s each on 16 vCPUs (AMD EPYC, Intel Xeon).", "searches for saddles and their ends with a learned potential, and not DFT (130 atoms): 38 s on one shared H100.", "rev-vdW-DF2 force constants of an adsorbate by finite differences in our DFT code, 4 runs (130 atoms): 597 to 952 s each on 16 vCPUs (AMD EPYC, Intel Xeon)."]}